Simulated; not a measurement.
{"formula": "Lu0.2Bi1.8Sn2O7", "space_group": "Fd-3m", "property": "random alloy", "of": {"alloy": "(Lu1-xBix)2Sn2O7", "x": 0.9}, "method": {"name": "r²SCAN on a special quasirandom cell of 110 atoms, at 0 K and without the entropy of mixing; the gap is HSE06's without spin–orbit coupling, self-consistent on one k-point, plus what a dense mesh adds in the end members, and with degenerate band edges averaged", "program": "The DFT code, and icet 4.0 for the arrangement", "known_error": "In our tests on 56 compounds of Tl, Pb or Bi, HSE06 without spin–orbit coupling missed the measured gap by 0.5 eV on average, and was usually too wide."}, "notes": ["In our tests two codes' mixing energies differed by up to 1.3 meV per atom, which here would be 0.08 eV in the interaction parameter.", "The cell holds only 2 Lu atoms, so it is a rough stand-in for a random alloy.", "The distances are means over each shared site's 8 nearest atoms in the structure that is given, and leave out any bond that the cell has formed since."], "caution": "Some of these results are doubtful; see the notes after them.", "structure": {"origin_choice": 2, "cell": {"a": 10.684}, "sites": [[{"Lu": 0.1, "Bi": 0.9}, "16c", 0, 0, 0], ["Sn", "16d", 0.5, 0.5, 0.5], ["O", "8a", 0.125, 0.125, 0.125], ["O", "48f", 0.423, 0.125, 0.125]], "relaxed_in": "r²SCAN", "starting_structure": "one between the relaxed Lu2Sn2O7 and Bi2Sn2O7, both begun in the structure of Lu2Sn2O7, which is a calculated one from the Materials Project"}, "values": {"band_gap_eV": 4.01, "band_gap_with_spin_orbit_eV": 3.59, "gap_type": "indirect", "valence_top_at": "X", "conduction_bottom_at": "Γ", "least_direct_gap_eV": 4.42, "bowing_at_this_x_eV": null, "end_members_gaps_in_this_structure_eV": {"Lu2Sn2O7": 4.42, "Bi2Sn2O7": 3.83}, "mixing_energy_meV_per_atom": -17.2, "interaction_parameter_eV_per_shared_site": -1.051, "formation_energy_eV_per_atom": -1.747, "density_g_per_cm3": 8.29, "volume_Å3_per_atom": 13.86, "volume_above_vegards_law_percent": 2.6, "mean_lengths_of_the_given_structures_bonds_Å": {"Lu–O": 2.48, "Bi–O": 2.59}}, "ground_state": {"method": "r²SCAN", "program": "dft", "energy_above_hull_meV_per_atom": 3}, "notes_on_the_results": {"notes": ["The cell didn't keep the structure that is given, since the atoms of one kind of site moved 0.35 Å together, so its values are those of a distorted form.", "The gap with spin–orbit coupling is HSE06's, less the 0.42 eV that the coupling takes from r²SCAN's gap in this cell.", "The bowing has no value, since the cell left the end members' symmetry. Taken as they stand, the gaps would give −1.03 eV.", "That figure is of the gap from X to Γ, which is 4.70 eV in Lu2Sn2O7 and 3.83 in Bi2Sn2O7.", "By a learned potential, Bi2Sn2O7 would distort in this structure and gain 19 meV per atom. Its energy and volume leave that out, while the alloy's cell was free to distort, so the mixing energy may be too low, and the departure from Vegard's law may be the distortion's.", "Among measured and predicted phases the hull is of Bi2Sn2O7 (Cc) and Lu2Sn2O7 (Fd-3m), and lies 20 meV per atom below the end members in this structure, from which the mixing energy is taken.", "The structure is the supercell's average, in Lu2Sn2O7's symmetry, and the atoms lie up to 0.39 Å from its sites. A learned potential took the relaxation's first steps, and DFT finished it.", "The formation energy is relative to rhombohedral Bi, hcp Lu (ferromagnetic in r²SCAN, unlike the real metal; the moments lower that metal by about 25 meV per Lu atom), grey Sn and O₂ molecules."]}, "run_times": {"this_property": ["r²SCAN single point, 3 runs (22 atoms): from 4 s (3×3×3 k-mesh) to 10 s (4×4×4 k-mesh, spin-polarised) on 4 vCPUs (AMD EPYC), summing to 20 s.", "r²SCAN relaxation (22 atoms, 4×4×4 k-mesh, 4 steps): 8 s on 4 vCPUs (AMD EPYC).", "r²SCAN single point with band energies, 2 runs (22 atoms, 4×4×4 k-mesh): 5 s (bands at 2 k-points) and 8 s (bands at 20 k-points) on 4 vCPUs (AMD EPYC).", "r²SCAN+SOC single point with band energies (22 atoms, 3×3×3 k-mesh, bands at 6 k-points): 6 s on 16 vCPUs (AMD EPYC).", "The learned potential PET-MAD, first guess at the structure, which DFT may not use (22 atoms): 17 s on 4 vCPUs (AMD EPYC).", "r²SCAN single point, 5 runs (22 atoms): from 10 s (3×3×3 k-mesh, spin-polarised) to 18 s (40 k-points) on 4 vCPUs (AMD EPYC), summing to 70 s.", "r²SCAN relaxation, 3 runs (22 atoms, 3×3×3 k-mesh): from 8 s (2 steps) to 13 s (6 steps) on 4 vCPUs (AMD EPYC), summing to 33 s.", "r²SCAN relaxation (110 atoms, 2×2×2 k-mesh, 6 steps): 97 s on 16 vCPUs (AMD EPYC).", "r²SCAN single point with band energies, 5 runs (22 atoms): from 8 s (3×3×3 k-mesh, bands at 6 k-points) to 14 s (3×3×3 k-mesh, bands at 21 k-points) on 4 vCPUs (AMD EPYC), summing to 50 s.", "r²SCAN single point with band energies (110 atoms, 1 k-point, bands at 20 k-points): 1.8 min on 16 vCPUs (AMD EPYC).", "The learned potential PET-MAD, relaxations of the shaken end members, with the choice of their supercell (110 atoms): 2.7 min on 4 vCPUs (AMD EPYC).", "HSE06 single point with band energies, 4 runs (22 atoms, bands at 4 k-points): from 15 s (16 k-points) to 33 s (5 k-points) on 16 vCPUs (AMD EPYC), summing to 1.8 min.", "icet and the learned potential PET-MAD, search for a special quasirandom structure, and its relaxation to start DFT from (110 atoms): 80 s on 4 vCPUs (Intel Xeon).", "r²SCAN+SOC single point with band energies, 2 runs (22 atoms, 5 k-points, bands at 4 k-points): 23 to 24 s each on 4 vCPUs (AMD EPYC).", "r²SCAN+SOC single point with band energies (110 atoms, 1 k-point, bands at 2 k-points): 80 s on 16 vCPUs (AMD EPYC).", "HSE06 single point with unfolded bands (110 atoms, 1 k-point, bands at 4 k-points): 52 min on 16 vCPUs (AMD EPYC).", "Together these used 16 vCPU-hours.", "Of these, the runs added for a random alloy's supercell (methods run: r²SCAN, a learned potential, HSE06, r²SCAN+SOC) used 16 vCPU-hours.", "A calculation may also rest on runs that weren't added for it.", "Its runs, timed or not, include those on its pure end members."]}}